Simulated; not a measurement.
{"formula": "K2NaVF6", "space_group": "R-3m", "property": "orbital make-up of the electronic states", "method": {"name": "r²SCAN+U (U = 1 eV on V), with Löwdin's projections of the states", "program": "our DFT code", "known_error": "In our tests on eleven compounds of Cr to Ni, VASP's U, which acts on other orbitals than our DFT code's, gave the d states 1 to 9 points more of the valence edge, in one made the lowest empty state another band's, and moved the d states' centre up by up to 0.4 eV and the anion's p down by up to 0.6 in the five where those were compared, while another choice of orbitals often changes a share by 10 to 60% of itself."}, "notes": ["Our DFT code projects the states on free atoms' orbitals, made orthogonal by Löwdin's method, and our own script averages over energy, so counts and shares are approximate.", "A shell's centre is the mean energy of the middle 80% of its filled states, over all its element's atoms, and its marks are the means around their 10% and 90% points. Its count includes its share of the bonds, so a formally empty shell has one too.", "What a shell has below the lowest energy that is counted, as in the 2s bands of N, O and F, is left out, so its count can be short.", "Energies are from the valence-band top, and states are counted down to −12 eV, or −17 for K 3p. A shell may have gaps between its marks, so its centre is a mean and needn't be a level. Weight in a distant band can pull a mark far out, and the centre too.", "The U lowers the filled states of the shell that it acts on and raises the empty ones, so these figures depend on its size.", "The shares of the highest filled and the lowest empty state are means over any states that are degenerate with them. Those within 0.3 eV can differ, since a flatter band nearby can outweigh that state.", "The rest of the states lies in shells that aren't named, such as most elements' outer s, or in no orbital, as between the atoms. Most metals' empty p shells aren't projected on, so their neighbours' counts and shares take in part of that weight.", "The remaining notes are on the crystal's structure and ground state.", "In our tests on five chlorides and bromides, the gap in r²SCAN with a U was up to 1.5 eV too narrow. We have tested no fluoride, whose gap may be several eV too narrow.", "r²SCAN+U can choose the wrong magnetic order, or give one to a crystal that really has none.", "With a U, an order of the d orbitals can distort a crystal far more than it really does."], "caution": "The crystal's structure or ground state is in some doubt; see the notes after the results.", "values": {"filled_shells": {"K 3p": {"electrons_per_atom": 6.0, "centre_eV": -13.04, "lower_mark_eV": -13.1, "upper_mark_eV": -13.0}, "V 3d": {"electrons_per_atom": 2.9, "centre_eV": -2.48, "lower_mark_eV": -5.8, "upper_mark_eV": 0.0}, "F 2p": {"electrons_per_atom": 5.7, "centre_eV": -4.69, "lower_mark_eV": -5.8, "upper_mark_eV": -3.8}}, "shares_within_0.3_eV_of_the_valence_band_top_percent": {"V 3d": 80, "F 2p": 18, "the rest": 2}, "shares_within_0.3_eV_of_the_conduction_band_bottom_percent": {"V 3d": 88, "F 2p": 11, "the rest": 2}, "shares_of_the_highest_filled_state_percent": {"V 3d": 79, "F 2p": 20, "the rest": 1}, "shares_of_the_lowest_empty_state_percent": {"V 3d": 88, "F 2p": 10, "the rest": 2}, "other_spins_edge_below_the_valence_band_top_eV": 3.53, "other_spins_edge_above_the_conduction_band_bottom_eV": 1.24, "top_and_bottom_have_opposite_spins": false}, "structure": {"cell": {"a": 5.854, "c": 14.425}, "sites": [["K", "6c", 0, 0, 0.2488], ["Na", "3a", 0, 0, 0], ["V", "3b", 0, 0, 0.5], ["F", "18h", 0.1559, 0.8441, 0.5778]], "relaxed_in": "r²SCAN+U (U = 1 eV on V)", "starting_structure": "a calculated one from the Materials Project"}, "ground_state": {"method": "r²SCAN+U", "program": "our DFT code", "energy_above_hull_meV_per_atom": 0, "magnetic_order": "ferromagnetic", "kind_of_order_is_decided_in_this_method": false}, "notes_on_the_results": {"notes": ["The highest energy at which K 3p holds most of the states is −12.94 eV, and the next band begins 6.50 eV above that.", "The remaining notes are on the crystal's structure and ground state.", "The crystal's structure is within 0.1 Å of space group Fm-3m.", "The crystal's relaxation began in space group Fm-3m with 10 atoms in the primitive cell, and didn't keep that symmetry.", "The magnetic order is undecided, since the lowest states are too close to rank with confidence.", "The gap depends on the order: in r²SCAN+U and on the same k-points, another state, with opposed spins and no net moment, has a gap that is 0.08 eV wider.", "The electrons with a U may settle in several states, and this is the lowest that a search found in this cell."]}, "run_times": {"this_property": ["Our DFT code, r²SCAN+U single point with density of states (10 atoms, 6×6×6 k-mesh, 12×12×12 k-mesh for the density of states, spin-polarised): 19 s on 16 vCPUs (AMD EPYC)."]}}